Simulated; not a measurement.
{"formula": "KFeGe2O6", "space_group": "C2/c", "property": "relaxed structure and formation energy", "method": {"name": "r²SCAN+U (U = 2.5 eV on Fe)", "program": "dft", "known_error": "On oxides and halides with a U in our tests, it missed measured formation enthalpies by 0.03 eV per atom and volumes by 1% on average. Its competing phases and elements may have used any of our builds. Put on one zero, their energies agreed within 0.13 meV per atom in nine of ten, but about one magnetic run in fifty ended in another state."}, "notes": ["A learned potential took the relaxation's first steps, and DFT finished it. No distortion of lower symmetry was looked for, except any that an order of spins or orbitals brings, so the crystal may be unstable against one.", "The hull is built from a list of measured and predicted phases of these elements, in the same method. Most of those were relaxed by a learned potential and then loosely by DFT, which in a few left the potential's cell as it was.", "The energies of the metals with a U, and of O₂, F₂ and Cl₂, each have a shift that is fitted to measured formation enthalpies.", "A label such as O1 counts that element's sites, in the structure's order.", "The formation energy is relative to bcc K, Fe's fitted energy, diamond Ge and O₂'s fitted energy.", "Our list of phases has no other structure of this formula, so none was compared.", "Its gap is called direct or indirect in the zone of the magnetic cell, which is twice as large as the crystal's primitive cell and folds its bands.", "In our tests on oxides, the gap in r²SCAN with a U missed measured ones by 0.5 eV on average, and was about as often too wide as too narrow.", "r²SCAN+U can choose the wrong magnetic order, or give one to a crystal that really has none."], "values": {"formation_energy_eV_per_atom": -1.916, "energy_above_hull_meV_per_atom": 23, "band_gap_eV": 3.08, "gap_is_direct": true, "least_direct_gap_eV": 3.08, "density_g_per_cm3": 4.45, "volume_Å3_per_atom": 12.55, "magnetic_order": "antiferromagnetic", "kind_of_order_is_decided_in_this_method": true, "net_moment_μB_per_formula_unit": 0.0, "dimensions_of_bonding": 3, "is_polar": false, "nearest_neighbours_Å": {"Ge–O": 1.73, "Fe–O": 1.98, "K–O": 2.65}, "neighbours": {"K": "8 O (4 at 2.65, 2 at 2.75 and 2 at 2.78 Å) [4 more O at 3.58 to 3.63 Å]", "Fe": "6 O (2 at 1.98, 2 at 2.05 and 2 at 2.12 Å) [FeO₆ octahedron, angles 74 to 104°]", "Ge": "4 O (1 at 1.73, 2 at 1.76 and 1 at 1.78 Å) [GeO₄ tetrahedron, angles 104 to 120°]", "O1": "1 Ge at 1.76 Å, 2 Fe at 2.05 and 2.12 Å and 1 K at 2.65 Å", "O2": "2 Ge at 1.76 and 1.78 Å (134° apart) and 2 K at 2.65 and 2.75 Å", "O3": "1 Ge at 1.73 Å, 1 Fe at 1.98 Å (Ge–O–Fe 147°) and 1 K at 2.78 Å"}, "shortest_distances_of_other_pairs_Å": {"Fe–Ge": 3.24, "Ge–Ge": 3.26, "Fe–Fe": 3.34, "K–Fe": 3.38, "K–Ge": 3.4}, "lowest_mixture_of_other_formulas": [{"formula": "K2Ge4O9", "space_group": "P-3c1", "share_of_atoms": 0.75, "formation_energy_eV_per_atom": -2.018}, {"formula": "Fe2O3", "space_group": "R-3c", "share_of_atoms": 0.25, "formation_energy_eV_per_atom": -1.703, "structure_is_from": "the Materials Project"}], "energy_above_that_mixture_meV_per_atom": 23}, "structure": {"cell": {"a": 10.125, "b": 9.255, "c": 5.563, "beta": 105.64}, "sites": [["K", "4e", 0, 0.194, 0.25], ["Fe", "4e", 0, 0.5995, 0.25], ["Ge", "8f", 0.2166, 0.092, 0.8058], ["O", "8f", 0.105, 0.4329, 0.1155], ["O", "8f", 0.1471, 0.0111, 0.0308], ["O", "8f", 0.1466, 0.2629, 0.7341]], "relaxed_in": "r²SCAN+U (U = 2.5 eV on Fe)", "before_relaxation": {"source": "a calculated one from the Open Quantum Materials Database", "space_group": "C2/c", "cell": {"a": 10.128, "b": 9.214, "c": 5.542, "beta": 105.65}, "sites": [["K", "4e", 0, 0.1932, 0.25], ["Fe", "4e", 0, 0.5983, 0.25], ["Ge", "8f", 0.2166, 0.0934, 0.8046], ["O", "8f", 0.1041, 0.4305, 0.1181], ["O", "8f", 0.1445, 0.0131, 0.0299], ["O", "8f", 0.1473, 0.2664, 0.7288]]}}, "notes_on_the_results": {"notes": ["Through its 6 O, Fe shares edges with 2 Fe, and corners with 6 Ge. Through its 4 O, Ge shares corners with 3 Fe and 2 Ge (Ge–O–Ge 134°). That count leaves out K.", "Occupations of the d shells' natural orbitals, out of 1 for each spin, with U = 2.5 eV on Fe: Fe, majority 1.00 × 3, 0.99 × 2 and minority 0.24, 0.23, 0.10, 0.09 × 2."]}, "run_times": {"relaxation_and_ground_state": ["The learned potential PET-OMat, first guess at the structure, which DFT may not use (20 atoms): 14 s on 4 vCPUs (AMD EPYC).", "r²SCAN+U single point, 7 runs (20 atoms, spin-polarised): from 22 s (40 k-points, light settings) to 35 s (40 k-points) on 4 vCPUs (Intel Xeon), summing to 3.2 min.", "r²SCAN+U single point, 10 runs (spin-polarised): from 9 s (40 atoms, 20 k-points, light settings) to 48 s (40 atoms, 84 k-points) on 16 vCPUs, summing to 3.2 min.", "r²SCAN+U relaxation, 2 runs (spin-polarised): 21 s (20 atoms, 40 k-points, 6 steps) and 41 s (40 atoms, 20 k-points, 5 steps) on 16 vCPUs (Intel Xeon).", "r²SCAN+U single point (20 atoms, 40 k-points, light settings): 25 s on 4 vCPUs (Intel Xeon).", "r²SCAN+U single point with band energies, 2 runs (40 atoms, 84 k-points, spin-polarised): 49 s (bands at 16 k-points) and 87 s (bands at 59 k-points) on 16 vCPUs (Intel Xeon).", "Together these used 2.0 vCPU-hours."]}}